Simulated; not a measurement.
{"formula": "Li2SO4·H2O", "space_group": "P2_1", "property": "an insulator's gap by GW with its levels iterated, and r²SCAN's screening held", "method": {"name": "evGW₀, starting from the crystal as relaxed in r²SCAN", "program": "VASP 6.6.1; our DFT code", "as_run": ["evGW₀, by VASP on top of our DFT code's G₀W₀, on the structure that r²SCAN relaxed in our DFT code, without spin–orbit coupling or phonons. The levels in G are iterated, while the orbitals and the screening stay r²SCAN's."], "by_quantity": ["band gap, least direct gap: evGW₀"], "in_general": "The quasiparticle levels are put back into the Green's function until they reproduce themselves, while the orbitals and the screening stay r²SCAN's. That suits s and p semiconductors, and fails where r²SCAN's bands are poor. Spin–orbit coupling and phonons are left out. On nine simple solids it missed measured gaps, with phonons' effect removed, by 0.1 eV on average and 0.4 at worst. Our DFT code calculates the first step and VASP the further cycles. Our own scripts extrapolate the first step in plane waves and k-points, add the cycles' change, and interpolate onto denser bands."}, "notes": ["evGW₀, by VASP on top of our DFT code's G₀W₀, on the structure that r²SCAN relaxed in our DFT code, without spin–orbit coupling or phonons. The levels in G are iterated, while the orbitals and the screening stay r²SCAN's."], "caution": "Some of these results are doubtful; see the notes after them.", "values": {"band_gap_by_evGW₀_in_eV": 10.2, "least_direct_gap_by_evGW₀_in_eV": 10.2}, "structure": {"cell": {"a": 5.457, "b": 4.82, "c": 8.134, "beta": 107.05}, "sites": [["Li", "2a", 0.0593, 0, 0.3953], ["Li", "2a", 0.1959, 0.5099, 0.0068], ["H", "2a", 0.4719, 0.8927, 0.3149], ["H", "2a", 0.4931, 0.6348, 0.5485], ["S", "2a", 0.209, 0.0122, 0.7919], ["O", "2a", 0.0645, 0.124, 0.621], ["O", "2a", 0.1028, 0.1331, 0.9244], ["O", "2a", 0.1764, 0.7065, 0.79], ["O", "2a", 0.4138, 0.9645, 0.4088], ["O", "2a", 0.4811, 0.0869, 0.8287]], "relaxed_in": "r²SCAN", "starting_structure": "a measured one from the Crystallography Open Database"}, "notes_on_the_results": {"notes": ["Band gap by evGW₀: 10.20 eV, direct, at Γ. Other k-points, in another valley or along a flat band, lie so near an edge in energy that whether the gap is direct is too close to tell.", "Between the two edge states r²SCAN gives a gap of 6.48 eV, one step of GW from it gives 9.80 and evGW₀ gives 10.20.", "One step keeps only the share Z of the correction, 0.82 at the top and 0.89 at the bottom, and iterating the levels restores part of the rest.", "Convergence: the first step is our DFT code's, extrapolated in its k-mesh and basis, with a remainder that is fitted to higher cutoffs in small cells. What the cycles add to it is VASP's, on 8 k-points with the screening cut off at 100 eV. The numerical error is about ±0.12 eV, its largest part from the first step's extrapolations."], "on_the_method": {"caveats": ["The numerical error is about ±0.12 eV, its largest part from the first step's extrapolations."], "uncertainty_of_the_calculation": {"band gap": "0.12 eV"}}}, "run_times": {"this_calculation": ["Our DFT code, G₀W₀@r²SCAN quasiparticle energies with their ground state, 4 runs (20 atoms): from 35 s (4 k-points, 508 bands, 100 eV screening cutoff) to 3.6 min (4 k-points, 1,028 bands, 165 eV screening cutoff) on 4 vCPUs (AMD EPYC), summing to 8.3 min.", "Our DFT code, G₀W₀@r²SCAN quasiparticle energies with their ground state, 2 runs (20 atoms): 3.1 min (32 k-points, 508 bands, 100 eV screening cutoff) and 6.5 min (4 k-points, 1,991 bands, 260 eV screening cutoff) on 16 vCPUs.", "Our DFT code, r²SCAN single point with band energies (20 atoms, 48 k-points, bands at 10 k-points): 10 s on 4 vCPUs (AMD EPYC)."]}}